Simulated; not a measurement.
{"formula": "YZrF7", "space_group": "P2_1", "property": "lattice thermal conductivity", "of": {"temperature_K": 600}, "method": {"name": "the phonons' Boltzmann equation by relaxation times, with three-phonon and isotope scattering, and wave-like tunnelling between branches, on forces from r²SCAN", "program": "The DFT code and phono3py 4.13, with our own scripts for the force constants", "known_error": "In our tests near 300 K, some in PBEsol, crystals that were too anharmonic for this method or had imaginary modes came out at 0.3 to 4 times the measured value."}, "notes": ["The crystal is taken as perfectly ordered, and any mixing of its elements on one kind of site, as in a solid solution, would usually lower the conductivity, and greatly if their masses differ widely.", "An element's sites are numbered in the order in which the structure lists them.", "Wavevectors q are in the reciprocal axes of the conventional cell.", "The remaining notes are on the crystal's structure and ground state.", "The gap of a halide in r²SCAN is typically 25 to 35% too narrow, by our tests."], "caution": "Some of these results are doubtful; see the notes after them.", "structure": {"cell": {"a": 6.038, "b": 5.767, "c": 8.218, "beta": 103.09}, "sites": [["Y", "2a", 0.1521, 0, 0.1869], ["Zr", "2a", 0.316, 0.9925, 0.7258], ["F", "2a", 0.0378, 0.2933, 0.0179], ["F", "2a", 0.0686, 0.2314, 0.7087], ["F", "2a", 0.1004, 0.721, 0.7095], ["F", "2a", 0.2657, -0.0017, 0.4759], ["F", "2a", 0.3626, 0.9909, 0.9755], ["F", "2a", 0.4375, 0.2535, 0.265], ["F", "2a", 0.4311, 0.7294, 0.2541]], "relaxed_in": "r²SCAN", "starting_structure": "a calculated one from the Materials Project"}, "values": {"conductivity_W_per_m_K": null}, "ground_state": {"method": "r²SCAN", "program": "dft", "energy_above_hull_meV_per_atom": 19, "magnetic_order": "none"}, "notes_on_the_results": {"notes": ["The conductivity isn't settled, since the fitted force constants give imaginary phonons, among them one of 17i cm⁻¹ at q = (1/2, 0, 0) (in the Brillouin zone of P2_1), with 96% of its kinetic energy on F (39% on F1 and 18% on F3), so the crystal may be unstable at 0 K in this method, though the error from the fit or the k-points can be as large in a soft mode.", "With the imaginary modes simply left out, phono3py gives 1.0 W/(m K) at 600 K, as a mean over directions, with principal values from 0.92 to 1.1. That is by relaxation times and tunnelling, and without four-phonon scattering. It may be far off, and counts as no value. In our test in DFT, five real crystals with modes of up to 110i cm⁻¹ came out at 0.3 to 1.9 times their measured conductivities.", "Its harmonic spectrum, by frozen waves, leaves it unsettled whether any mode is imaginary. The lowest came out at 5i cm⁻¹ at q = (1/2, 0, 0).", "The remaining notes are on the crystal's structure and ground state.", "Another structure of this formula, one built by analogy in space group P2_1/c, lies 5 meV per atom below the crystal."]}, "run_times": {"this_property": ["Drawing of randomly displaced supercells: 3 s on 4 vCPUs (AMD EPYC).", "r²SCAN single point, 126 runs: from 6 s (90 atoms, 2 k-points) to 21 s (90 atoms, 6 k-points) on 16 vCPUs (AMD EPYC), summing to 22 min.", "r²SCAN single point, 20 runs: from 14 s (54 atoms, 4 k-points) to 25 s (72 atoms, 3 k-points) on 4 vCPUs (AMD EPYC), summing to 5.8 min.", "r²SCAN DFPT permittivity and Born charges with their ground state (18 atoms, 36 k-points, further k-points of its own for the field's response): 36 s on 4 vCPUs (Intel Xeon 6975P-C).", "phono3py, harmonic phonons, after a fit of force constants to given forces (18 atoms, 405 q-points): 7.4 min on 16 vCPUs (AMD EPYC).", "phono3py, phonon Boltzmann transport by relaxation times with three-phonon scattering, after a fit of force constants to given forces (18 atoms, 405 q-points): 7.5 min on 16 vCPUs (AMD EPYC).", "Together these used 10 vCPU-hours."]}}